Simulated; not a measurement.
{"material": "amorphous Sn₇₉Al₇In₇Zn₇ oxide", "family": "amorphous oxide semiconductors", "design": {"base": "Sn", "second": "Zn", "second_percent": 7, "third": "Al", "third_percent": 7, "fourth": "In", "fourth_percent": 7}, "nominal_atomic_percent": {"Al": 2.45, "In": 2.45, "O": 65.03, "Sn": 27.62, "Zn": 2.45}, "method": "The learned potential PET-MAD-S 1.6 cooled 6 melts of about 100 atoms (starting temperature 3200 to 3600 K) at 70 to 79 K/ps, with its pressure corrected to DFT's, to 45% of their starting temperature, and then to 300 K in a few ps. r²SCAN+rVV10 then relaxed each glass's atoms and volume at 0 K. Springs kept the hot anions from pairing. So fast a quench leaves more disorder than a real glass has, and the composition may really crystallise or unmix. VASP then calculated the cells in r²SCAN+rVV10 at one k-point, without spin. A cell counts as relaxed if no force is over 0.15 eV/Å. A learned potential proposes how the ions follow a strain or a field, and directions in which it slides are pinned. That can leave one cell's modulus a fifth too high. The moduli are Voigt's averages, an upper bound. Neighbours are counted within 1.32 times the cation's usual distance to its three nearest anions, and their means are over the cations. The mean bond length averages each kind of bond's median. The formation energy is from the elements' crystals and molecules, whose runs had their own cutoff and k-meshes, with no correction. The electrons' responses are plain r²SCAN's. ε∞ is from our DFT code, by perturbation theory on a 3×3×3 mesh, with the cells as VASP had relaxed them. The ions' part of κ is VASP's, with Born charges from a finite field at one k-point. The spectrum is VASP's, of independent electrons on a 3×3×3 mesh, with the empty bands raised by HSE06's shift. Tauc's line is fitted where α is 30,000 to 200,000 per cm, and no gap is given where it ends well below the cells' lowest transitions. The index is at 633 nm, from our DFT code's ε∞, with that spectrum's dispersion.", "check_against_measurements": {"summary": "Against measurements on dense films and bulk glasses of oxides and oxynitrides, this method's mean error, and its root-mean-square error in a change, were: density 1% low and 5% (45 cases); Young's modulus 18% low and 21% (29 cases); index 1% high and 3% (34 cases); dielectric constant κ 3% low and 37% (76 cases); Tauc gap 13% low and 23% (31 cases, and 1 with no value). Over amorphous materials of all sorts, they were 1% high and 2% for 50 bond lengths, and 1% high and 13% for 53 coordination numbers. No formation energy or thermal conductivity was compared. Those cases had ε∞ from VASP's finite field at one k-point, so the index and κ with our DFT code's ε∞ haven't been compared with measurements.", "properties": {"density": {"bar": "met", "least_change_taken_as_resolved": "12%"}, "Young's modulus": {"bar": "missed, with an error in a change of 21% (23% among films), against a bar of 11% and 64% for predicting no change", "least_change_taken_as_resolved": "26%"}, "refractive index": {"bar": "missed, with an error in a change of 4.1% among films, against a bar of 3.5% and 19% for predicting no change", "least_change_taken_as_resolved": "7%"}, "dielectric constant κ": {"bar": "missed, with an error in a change of 37% (45% among films), against a bar of 15% and 90% for predicting no change", "least_change_taken_as_resolved": "57%"}, "mean bond length": {"bar": "missed, with an error in a change of 2.7% among films, against a bar of 2% and 22% for predicting no change", "least_change_taken_as_resolved": "4%"}, "mean coordination number": {"bar": "missed, with an error in a change of 13% (15% among films), against a bar of 10% and 69% for predicting no change", "least_change_taken_as_resolved": "17%"}}}, "density_g_per_cm3": {"mean": 6.412, "standard_error": 0.046, "cells": 6}, "youngs_modulus_gpa": {"mean": 127.975, "standard_error": 1.551, "cells": 6}, "refractive_index": {"mean": 2.124, "standard_error": 0.01, "cells": 4}, "static_dielectric_constant": {"mean": 14.943, "standard_error": 0.472, "cells": 4}, "mean_coordination": {"mean": 5.675, "standard_error": 0.03, "cells": 6}, "mean_bond_length_angstrom": {"mean": 2.056, "standard_error": 0.001, "cells": 6}, "formation_energy_ev_per_atom": {"mean": -1.829, "standard_error": 0.01, "cells": 6}, "reuss_lower_bound_on_youngs_modulus_gpa": 116.06, "neighbours": {"Al": {"O": {"number": 4.6, "median_distance_angstrom": 1.816}}, "In": {"O": {"number": 5.533, "median_distance_angstrom": 2.138}}, "O": {"Al": {"number": 0.177, "median_distance_angstrom": 1.816}, "In": {"number": 0.213, "median_distance_angstrom": 2.138}, "Sn": {"number": 2.483, "median_distance_angstrom": 2.068}, "Zn": {"number": 0.175, "median_distance_angstrom": 2.03}}, "Sn": {"O": {"number": 5.855, "median_distance_angstrom": 2.068}}, "Zn": {"O": {"number": 4.857, "median_distance_angstrom": 2.03}}}, "notes_on_the_results": {"remarks": ["HSE06's highest filled and lowest empty levels at Γ, which may be a defect's, lie 2.32, 2.14, 2.16, 2.44 eV apart in the cells. It puts the six levels on each side of the gap 1.14 eV further apart, on average, than r²SCAN does.", "No Tauc gap is given, since the fitted line ends below the cells' lowest transitions.", "The cells' own indices are 2.100, 2.136, 2.144, 2.117, and those cells' mean density is 6.456 g/cm³."]}, "run_times": ["r²SCAN response to a field in our DFT code, 4 runs (100 atoms): 26 to 30 s each on one H100."]}